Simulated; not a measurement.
{"step": "Al(CH3)* → Al* + CH3*", "face": "W(110)", "about": "Part of a network of reactions for the thermal atomic layer deposition of W on itself. The slab was cut from the crystal at rev-vdW-DF2's lattice (a = 3.172 Å), and is 6.7 Å thick, with its lowest 50% of atoms held. In rev-vdW-DF2's tests of this slab with Cl, CO and an adatom, a finer k-mesh than the energies' moved an energy of adsorption by up to 0.04 eV (2.1%), a wider cell (where the site was the same) by 0.010 eV (0.5%), and more held layers by 0.02 eV (0.8%), where the percentages are of those energies' mean size.", "method": "Plane-wave PAW DFT in our DFT code. rev-vdW-DF2 made the structures and vibrations, from starts that learned potentials proposed, and r²SCAN+rVV10, optB88-vdW and RPBE are single points on those structures. optB88-vdW is close kin to rev-vdW-DF2, so their agreement shows little, and RPBE has no dispersion, so it binds large fragments too weakly. A star marks what is adsorbed. Each fragment is alone in its cell on a clean face, where a film that grows is crowded and rough. Energies are electronic, with no zero-point energy unless they say so. The slab is W64, with its lowest 32 atoms held, in a cell of 1.14 nm² by 25 Å, with a dipole correction. Its k-mesh is 3×3 for structures and 3×3 for energies, which are extrapolated from a Gaussian smearing of 0.2 eV. Each energy had a search for lower electronic states. rev-vdW-DF2's also tested for a magnet, and the other methods have spin only where it found one. Wavenumbers are with the slab held still, so by the reduced mass the stretch of a bond to one of its atoms is too low, by up to about half where that atom is much the lighter. Reactants and products are each at their lowest found, and apart, from runs that aren't among those timed here. Atoms count as bonded within 1.22 times the sum of their covalent radii plus 0.1 Å, and hollows of different stacking aren't told apart.", "search": "The learned potential PET-MAD began 18 scans and 40 guesses with the bonds half made, and refined the lowest, which it also tried at 24 other places. Another learned potential climbed from 32 copies of the lowest tops. A second search began from a low pose of Al(CH3)* that DFT had relaxed, and DFT also tried pulling that apart. DFT tried 3 of the lowest paths, and a lower one may exist. Moves between sites and conformers are taken to be faster than the step. One calculator jumped between all these structures, which is the likely cause of any warning on its trajectory's energy.", "known_errors": ["Against 15 barriers of small molecules on Ru, Rh, Ir and NiAl, derived from measurements (three are those of functionals that match molecular beams, one of them RPBE), the mean absolute error was 0.41 eV (46% of the mean size) in rev-vdW-DF2, 0.50 (55%) in r²SCAN+rVV10, 0.35 (39%) in optB88-vdW and 0.16 (18%) in RPBE. On average rev-vdW-DF2 put the 7 from the gas 0.56 eV (77%) too low, the 5 splittings on the surface 0.29 eV (31%) too low and the 3 recombinations 0.28 eV (22%) too high. In rev-vdW-DF2, 29 differences between them of over 0.2 eV (0.87 on average) were 58% off, and 86% had the right sign. So rev-vdW-DF2 missed our pass mark (0.2 eV and 25%, with differences under 50% off and 85% right in sign). RPBE met it. Trends between faces are barely tested. No measured case had a halogen, a precursor or a large ligand, or was on Mo or a silicide.", "In all 26 whole reactions that were checked against tabulated enthalpies (of metal halides, carbonyls and RuO₄), all four methods put the way from the gaseous precursor to the film too far uphill, by a mean 1.6 to 1.9 eV a molecule (47% to 57% of the mean size). Their spread doesn't show this error, and how it's shared among the steps is unknown.", "A random 162 steps were searched again on PET-MAD alone, about three times as hard and from another seed. In rev-vdW-DF2 its top was over 0.1 eV lower (about 14% of a typical barrier) in 24, and that much higher in 11. Only 10 of the lower ones were converged saddles that lead to the products, and those were at most 0.5 eV lower.", "As a test of the program alone, VASP made r²SCAN+rVV10 single points on the same structures for 1099 steps of smaller fragments without spin. Its barriers differed from our DFT code's by a mean 0.004 eV (0.6% of their mean size), and by at most 0.03."], "outcome": "On the lowest proposed path DFT found no saddle, and its start relaxed straight to the products. The top is no stationary point: DFT relaxed it with its reacting coordinates held where PET-MAD's path was highest, and with springs on any other bond within the adsorbate that was about to part.", "reaction_energy_eV": {"rev-vdW-DF2": -0.07, "r²SCAN+rVV10": -0.17, "optB88-vdW": 0.06, "RPBE": 0.35, "range": "0.52 eV, 320% of their mean size (0.23 eV without RPBE)", "signs": "differ"}, "in_rev-vdW-DF2": {"apart": {"Al(CH3)*": "Al to 4 W", "Al*": "Al to 4 W", "CH3*": "C to 3 W"}, "along_the_path": {"top": {"eV_against_the_top_on_the_structures_mesh": 0.0, "parting_Al1–C2_Å": 3.04, "bonded": "Al to 4 W; C to 2 W; H to 1 W"}, "after": {"eV_against_the_top_on_the_structures_mesh": -0.05, "parting_Al1–C2_Å": 2.98, "bonded": "Al to 4 W; C to 2 W; H to 1 W"}}, "at_the_top": {"bonds_to_the_slab_Å": {"Al1–W(s)": [2.56, 2.61, 2.83, 3.07], "C2–W(s)": [2.37, 2.37], "H4–W(s)": [2.04]}, "own_bonds_Å": {"C2–H3": 1.1, "C2–H4": 1.16, "C2–H5": 1.11}, "bader_charge_e": 0.15, "bader_charges_e": {"Al1": 0.65, "C2": -0.47, "H3": 0.01, "H4": -0.04, "H5": 0.0}, "work_function_eV": {"clean": 5.02, "with_it": 4.59}, "d_band_centre_of_the_bonded_atoms_when_clean_eV": 0.0, "largest_move_of_a_slab_atom_Å": 0.13, "wavenumbers_cm-1": "189i 106 187 205 265 275 396 601 706 1214 1313 1428 2407 2848 2897", "structure_Å": "Al1 0.00 0.00 1.99; C2 -2.53 -1.68 1.96; H3 -2.19 -1.02 2.77; H4 -3.66 -1.49 2.06; H5 -2.42 -2.72 2.34; W(s) -1.15 -1.34 0.06; W(s) -1.95 1.35 0.03; W(s) 1.64 -1.27 0.06; W(s) 0.80 1.38 -0.02; W(s) -3.84 -1.24 0.04"}}, "notes": ["Another path has a saddle in rev-vdW-DF2, at +0.20 eV from this top."], "run_times": ["a search for a fragment's poses with the learned potential PET-MAD (69 atoms): 137 s on 16 vCPUs (Intel Xeon).", "a search for a step's saddles with the learned potential PET-MAD, 2 runs (69 atoms): 714 to 840 s each on 16 vCPUs (AMD EPYC, Intel Xeon).", "rev-vdW-DF2 search for a saddle and its ends in our DFT code, with the learned potential PET-MAD choosing the steps, 4 runs (69 atoms): 834 to 5,267 s each on 16 vCPUs (AMD EPYC, Intel Xeon).", "rev-vdW-DF2 relaxation of a slab in our DFT code (64 atoms): 78 s on 16 vCPUs (Intel Xeon).", "rev-vdW-DF2 single point on a slab in our DFT code, with a search for lower electronic states, 3 runs (64 to 69 atoms): 122 to 620 s each on 16 vCPUs (AMD EPYC, Intel Xeon).", "r²SCAN+rVV10 single point on a slab in our DFT code, with a search for lower electronic states, 2 runs (64 to 69 atoms): 151 to 679 s each on 16 vCPUs (AMD EPYC, Intel Xeon).", "optB88-vdW single point on a slab in our DFT code, with a search for lower electronic states, 2 runs (64 to 69 atoms): 45 to 58 s each on 16 vCPUs (AMD EPYC).", "RPBE single point on a slab in our DFT code, with a search for lower electronic states, 2 runs (64 to 69 atoms): 29 to 66 s each on 16 vCPUs (AMD EPYC).", "searches for saddles and their ends with a learned potential, and not DFT (69 atoms): 27 s on one shared H100.", "rev-vdW-DF2 force constants of an adsorbate by finite differences in our DFT code (69 atoms): 2,490 s on 16 vCPUs (Intel Xeon)."]}